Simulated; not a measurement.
{"formula": "RbLiYCl5", "space_group": "C2/c", "property": "Bader charges", "method": {"name": "r²SCAN+rVV10, with Bader's analysis of the density", "program": "our DFT code", "known_error": "In our tests on over 100 crystals, our DFT code's and VASP's mean charges of an element differed by 0.01 e in the median, and by about 0.3 e at most, in perchlorates, where our DFT code's match a calculation with all the electrons."}, "notes": ["A Bader charge is not an oxidation state: in a salt it's usually smaller, and in an alloy it also counts how the atoms share the space.", "Our own script averages the atoms' charges, and gives any maximum of the density on a bond between two like atoms of a non-metal or metalloid to those atoms.", "The remaining notes are on the crystal's structure and ground state.", "The gap of a halide in r²SCAN+rVV10 is typically 25 to 35% too narrow, by our tests."], "values": {"mean_charges_e": {"Rb": 0.88, "Li": 0.91, "Y": 2.19, "Cl": -0.8}, "mean_basin_volumes_Å3": {"Rb": 28.9, "Li": 3.8, "Y": 13.8, "Cl": 36.4}}, "structure": {"cell": {"a": 8.616, "b": 11.894, "c": 9.748, "beta": 111.02}, "sites": [["Rb", "4e", 0, 0.3522, 0.25], ["Li", "4e", 0, 0.6877, 0.25], ["Y", "4a", 0, 0, 0], ["Cl", "4e", 0, 0.0826, 0.25], ["Cl", "8f", 0.1088, 0.1997, 0.6079], ["Cl", "8f", 0.1918, 0.4295, 0.9369]], "relaxed_in": "r²SCAN+rVV10", "starting_structure": "a calculated one from the Alexandria database"}, "ground_state": {"method": "r²SCAN+rVV10", "program": "our DFT code", "energy_above_hull_meV_per_atom": 40, "magnetic_order": "none"}, "notes_on_the_results": {"notes": ["The basins leave out 2% of the cell, where the density is under 0.001 electrons per bohr³."]}, "run_times": {"this_property": ["Our DFT code, r²SCAN+rVV10 single point with Bader charges (16 atoms, 100 k-points): 17 s on 16 vCPUs (Intel Xeon)."]}}